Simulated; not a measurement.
{"subject": "ZnO with V on 6.25% of the Zn sites (2.6×10²¹ cm⁻³)", "series": ["Dopants on 6.25% of the Zn sites of ZnO (2.6×10²¹ cm⁻³)", "V on Zn in ZnO"], "host": {"name": "ZnO", "space_group": "P6_3mc", "conventional_vectors_ang": {"a": [3.235, 0.0, 0.0], "b": [-1.618, 2.802, 0.0], "c": [0.0, 0.0, 5.212]}, "about": "Its lattice was relaxed beforehand in our DFT code, with r²SCAN.", "conduction_edge_at": "Γ", "valence_edge_at": "Γ"}, "cell": {"about": "One neutral dopant in a periodic cell with the undoped lattice, so the dopants form an ordered array, all of them substitutional, with no pairs, clusters or compensating defects. It doesn't show whether so much can be dissolved, or how much of it would be active in a real sample. In particular, one neutral dopant can't form a negative DX centre by taking another's electron.", "formula": "Zn15O16V", "nearest_dopants_apart_ang": 6.5, "vectors_ang": [[6.471, 0.0, 0.0], [3.235, 5.604, 0.0], [0.0, 0.0, 10.423]]}, "structure": {"method": "r²SCAN in VASP 6.6.1 (our patched build), on a k-mesh of 4×4×4, shifted off Γ, with our own optimiser. PBEsol first relaxed 7 starts with no symmetry in a cell of 72 atoms: the dopant on its site, with its neighbours moved out or in, with a bond broken in either of two ways, and shaken. r²SCAN then relaxed the lowest few there, each with the symmetry that it nearly had, and the best once more with no symmetry and a bond stretched. That search was repeated in a cell of 32 atoms, where free electrons cost more, and its best form, if new, was tried too. The lowest, and up to five others that might be lower at this concentration, were then relaxed in this cell. A form with less symmetry is taken only if it's lower by about 0.03 eV. In r²SCAN, a dopant whose valence differs from the replaced atom's began with a moment, and unless one is given lost it, or was lower without it. A hybrid's own relaxation, which wasn't run, might trap a carrier that this leaves free.", "known_error": "The search can miss a lower form for a dopant with two or more spare electrons. ", "site": "Zn site, beside 4 O", "point_group": "3m", "keeps_the_site's_symmetry": true, "dopant's_move_ang": 0.04, "bonds_ang": ["O 1.917", "O 1.920", "O 1.920", "O 1.920"], "moment_bohr_magnetons": 2.06, "the_replaced_atom's_bonds_ang": ["O 1.971", "O 1.971", "O 1.971", "O 1.978"], "atoms_near_the_dopant_ang": ["V 0.000 0.000 0.000", "O 0.000 0.000 1.917", "O -1.586 -0.916 -0.577", "O 0.000 1.831 -0.577", "O 1.586 -0.916 -0.577", "O 0.000 0.000 -3.154", "Zn -1.630 -0.941 -2.614", "Zn 0.000 1.882 -2.614", "Zn 1.630 -0.941 -2.614"]}, "lattice_strain": {"method": "r²SCAN in VASP 6.6.1 (our patched build): the doped cell's stress, less the undoped cell's and corrected for the plane waves' cutoff and the forces left on its atoms, over the host's stiffness. This is the strain that would free the cell, to first order, averaged over the dopant's orientations. It includes the free carriers' own effect. The bands below are at the undoped lattice, and the gap's further change is the undoped host's under this strain, in r²SCAN.", "known_error": "Against measured lattices, for 17 dopants in Si, Ge, diamond, GaAs, GaSb and two oxides, the median error in the strain over the dopants' density was 0.25 Å³, or 9%, with every sign right, which passed our check. In those oxides, Nb's in SrTiO₃ was 1% too large, and Sn's in In₂O₃ 37% too small. It has no layered host.", "mean_linear_strain_percent": 0.393, "by_axis_percent": {"across c": 0.43, "along c": 0.318}, "linear_strain_over_the_dopants'_density_ang3": 1.48, "gap's_further_change_eV": -0.016}, "bands": {"method": "Each method is a self-consistent run in VASP 6.6.1 (our patched build) on the structure above, with a Gaussian smearing of 0.08 eV and no spin–orbit coupling. Our own script unfolds its orbitals by projecting them on the host's Bloch states. A doped cell's band edge is where most of the weight of the host's edge state has gone, so the dopant's own states may lie in the gap beyond it. Where the dopant splits degenerate states, an edge or valley is the mean of those that fold onto one k-point of the cell. Changes are from the same cell with no dopant, and an edge's own shift is against the mean potential at the cores of the host's atoms beyond the dopant's neighbours. A share on an atom is that of the weight within all the atoms' spheres. Carriers count as free where over half of their orbital (or 35%, if that gives a whole number of them) lies on the host's few states nearest the edge, or nearly all on its nearest dozen, and the edge itself holds some. Two filled orbitals that share one such state evenly count as one. The plane waves reach 430 eV, with the PAW files O_GW, V_sv and Zn_GW. The undoped host's Fermi surface for that many carriers comes from fine k-meshes of its primitive cell, in the same method, at 0 K, and gives the rigid bands' values. The unfolded band's shift and slope at one pair of k-points then give the values with the dopant, and those with the same carriers in a uniform background in its place. Those points lie away from the array's Bragg planes, on HSE06's surface for the nearest of 0.5, 1, 2 or 3 carriers in the cell. An ordered array also slows an orbital just by mixing in the host's states that it folds nearby, as a random alloy wouldn't. So the slope is divided by that which the same mixture of up to 14 of the nearest would have in the rigid bands. The Fermi level and the edges keep the array's repulsion between those states, except among nearly level ones, whose mean is taken. The optical mass is ne²/ε₀ωp², with ωp unscreened, so a measured plasma edge lies lower by about √ε∞. It has no enhancement by phonons. None of these functionals has the carriers' dynamical screening, which narrows a real doped crystal's gap, and only the hybrid has part of their exchange. The absorption edge is the lowest vertical transition that the carriers don't block, whether or not it's allowed, with no excitons or band tails. The band that holds no carriers is taken to shift as its edge does. The array folds host states near the conduction edge onto each other, and the dopant's self-consistent potential mixes them. The scattering potential is the root-mean-square matrix element between those that first become nearly level, about 1.05 eV from the edge and 0.60 Å⁻¹ apart, times the cell's volume. Where a second band is nearly level at the same wavevector, the mean includes the element with it too, which may be zero by symmetry. In the Born approximation the rate of scattering between them goes as its square. It isn't a mobility, and says nothing of scattering between other states. It's left out where the dopant mixes them strongly with further levels. Levels are from the doped cell's valence edge, and their ranges are over the k-points that were run. The dopant's own are the states with over a quarter of their weight on it, within the energies that were looked at.", "known_error": "The masses missed our check against measured plasma energies: for 10 pairs of host and dopant, HSE06's median error was 32%, and the meta-GGAs' 19 to 34%. In HSE06, Mo in In₂O₃ got no mass, and counts as a miss. P in Ge was within 1%, Sn in In₂O₃ about 10% too light, C in GaAs 45% too heavy, and Nb in SrTiO₃ 65% too light. Two labs' masses for Al in ZnO themselves differ by a factor of 1.8. The rise of the absorption edge, or of the Fermi level over the valence edge, missed our check: for 10 donors in oxides and GaN, HSE06's was always above the measured one, by a median of 0.24 eV, or 82%, and the meta-GGAs' by 0.23 to 0.29 eV. It had the right order in 39 of the 41 pairs of one lab's samples that differ by over 0.05 eV. The gap's narrowing by carriers missed our check: for Si in β-Ga₂O₃ and Zn in GaAs, HSE06 gave only about 12% of that inferred from measurements, and the meta-GGAs about 5%. Which of a dopant's carriers are bound, and its own levels, weren't checked against measurements, and one dopant in a cell can't be a mixture of charge states. Mo on 6.25% of In₂O₃'s In sites has no free electrons here in HSE06, though measured Mo-doped films have 2 to 5×10²⁰ cm⁻³. In our tests on F in ZnO and Al in Si, a cutoff of 620 eV with finer grids moved the meta-GGAs' change of gap, Fermi level and mass by at most 1%. For Al in 54 atoms of Si, a finer k-mesh moved HSE06's by 3%, 1% and under 1%. The array's shape matters. For 147 dopants in two shapes of cell, scaled to one concentration, r²SCAN's change of gap differed by a median of 0.012 eV (28% of it), and for one in ten by over 0.04 eV, or more than its own size. Between two shapes of cell, for 120 donors and acceptors in r²SCAN, the dopant's effect on the Fermi level differed by a median of 0.006 eV (2% of its depth), and for one in ten by over 0.04 eV (9%). Its effect on the mass differed by under 4% of the mass for nine in ten. ", "HSE06, a screened hybrid": {"k_mesh": "3×3×3, through Γ", "spin": "It was started with a moment, and the array's moments are all parallel. An edge's level is the two spins' mean.", "outcome": "Each dopant gives 1 free electron to the host's conduction band, or 2.6×10²¹ cm⁻³.", "moment_bohr_magnetons": {"in_the_dopant's_sphere": 1.87, "in_its_neighbours'": 0.02}, "undoped_gap_eV": 2.514, "gap_change_eV": -0.184, "conduction_edge": {"shift_eV": -0.229, "weight_kept_percent": 99, "on_the_dopant_percent": 2.0, "minority_spin_over_majority_eV": 0.138}, "valence_edge": {"shift_eV": -0.045, "weight_kept_percent": 74, "on_the_dopant_percent": 0.2, "split_in_the_majority_spin_between": [{"shift_eV": -0.646, "weight_percent": 8}, {"shift_eV": -0.054, "weight_percent": 73}, {"shift_eV": 5.215, "weight_percent": 8}], "minority_spin_over_majority_eV": 0.016}, "free_electrons": {"with_the_dopant": {"fermi_level_above_the_conduction_edge_eV": 1.74, "fermi_level_above_the_valence_edge_eV": 4.07, "absorption_edge's_rise_eV": 1.77, "optical_mass_in_electron_masses": 0.562, "unscreened_plasma_energy_eV": 2.55}, "undoped_in_a_uniform_background": {"gap_change_eV": -0.273, "fermi_level_above_the_conduction_edge_eV": 1.854, "absorption_edge's_rise_eV": 1.816, "optical_mass_in_electron_masses": 0.53, "unscreened_plasma_energy_eV": 2.62}, "undoped_with_rigid_bands": {"fermi_level_above_the_conduction_edge_eV": 1.76, "absorption_edge's_rise_eV": 1.995, "optical_mass_in_electron_masses": 0.55, "optical_mass_by_axis": {"across c": 0.557, "along c": 0.537}, "unscreened_plasma_energy_eV": 2.57, "states_at_the_fermi_level_per_eV_cm3": 3.1e+21}}, "band_at_the_fermi_surface": {"slope_over_the_undoped_band's": 0.98, "with_only_the_seven_nearest_put_down_to_the_array": 0.98, "with_the_array's_own_slowing": 0.98, "weight_kept_percent": 91, "on_the_dopant_percent": 7.1, "mostly_in_its_shell": "d", "on_the_replaced_atom_when_undoped_percent": 2.7}, "scattering_potential_for_electrons_eV_ang3": 15.0, "impurity_bands_in_the_gap": [{"spin": "majority", "mean_eV": 0.85, "range_eV": [0.79, 0.92], "filled_percent": 100, "on_the_dopant_percent": 75, "on_its_neighbours_percent": 16, "can_hold_electrons": 2}], "dopant's_own_levels": [{"shell": "d", "lies": "in the gap", "spin": "majority", "mean_eV": 0.85, "range_eV": [0.79, 0.92], "filled_percent": 100, "on_the_dopant_percent": 75}, {"shell": "d", "lies": "in the conduction band", "spin": "majority", "mean_eV": 4.89, "range_eV": [4.68, 5.06], "filled_percent": 0, "on_the_dopant_percent": 66}, {"shell": "d", "lies": "in the conduction band", "spin": "majority", "mean_eV": 5.25, "range_eV": [5.05, 5.81], "filled_percent": 0, "on_the_dopant_percent": 73}], "energies_looked_at_eV": [-1.2, 5.8], "notes": ["The dopant's effect on the Fermi level's depth is uncertain, as another method's note shows."]}, "r²SCAN, a meta-GGA": {"k_mesh": "6×6×6, shifted off Γ", "spin": "It was started with a moment, and the array's moments are all parallel. An edge's level is the two spins' mean.", "outcome": "Each dopant gives 1 free electron to the host's conduction band, or 2.6×10²¹ cm⁻³.", "moment_bohr_magnetons": {"cell": 2.04, "in_the_dopant's_sphere": 1.85, "in_its_neighbours'": 0.01}, "undoped_gap_eV": 1.232, "gap_change_eV": 0.031, "conduction_edge": {"shift_eV": -0.001, "weight_kept_percent": 98, "on_the_dopant_percent": 2.0, "minority_spin_over_majority_eV": 0.036}, "valence_edge": {"shift_eV": -0.032, "weight_kept_percent": 73, "on_the_dopant_percent": 0.2, "split_in_the_majority_spin_between": [{"shift_eV": -0.617, "weight_percent": 8}, {"shift_eV": -0.034, "weight_percent": 72}, {"shift_eV": 3.705, "weight_percent": 9}], "minority_spin_over_majority_eV": 0.004}, "free_electrons": {"with_the_dopant": {"fermi_level_above_the_conduction_edge_eV": 1.645, "fermi_level_above_the_valence_edge_eV": 2.909, "absorption_edge's_rise_eV": 1.891, "optical_mass_in_electron_masses": 0.647, "unscreened_plasma_energy_eV": 2.37}, "undoped_in_a_uniform_background": {"gap_change_eV": -0.057, "fermi_level_above_the_conduction_edge_eV": 1.785, "absorption_edge's_rise_eV": 1.954, "optical_mass_in_electron_masses": 0.583, "unscreened_plasma_energy_eV": 2.5}, "undoped_with_rigid_bands": {"fermi_level_above_the_conduction_edge_eV": 1.769, "absorption_edge's_rise_eV": 1.994, "optical_mass_in_electron_masses": 0.584, "optical_mass_by_axis": {"across c": 0.592, "along c": 0.57}, "unscreened_plasma_energy_eV": 2.5, "states_at_the_fermi_level_per_eV_cm3": 3.3e+21}, "rigid_bands'_change_with_spin_orbit_coupling": {"fermi_level's_depth_eV": 0.0, "optical_mass_percent": 0}}, "band_at_the_fermi_surface": {"slope_over_the_undoped_band's": 0.91, "with_only_the_seven_nearest_put_down_to_the_array": 0.9, "with_the_array's_own_slowing": 0.9, "weight_kept_percent": 84, "on_the_dopant_percent": 12.0, "mostly_in_its_shell": "d", "on_the_replaced_atom_when_undoped_percent": 2.6}, "scattering_potential_for_electrons_eV_ang3": 25.0, "dopant's_own_levels": [{"shell": "d", "lies": "in the conduction band", "spin": "majority", "mean_eV": 1.37, "range_eV": [1.31, 1.47], "filled_percent": 100, "on_the_dopant_percent": 81}, {"shell": "d", "lies": "in the conduction band", "spin": "majority", "mean_eV": 3.42, "range_eV": [3.14, 3.71], "filled_percent": 0, "on_the_dopant_percent": 65}, {"shell": "d", "lies": "in the conduction band", "spin": "majority", "mean_eV": 3.74, "range_eV": [3.59, 4.05], "filled_percent": 0, "on_the_dopant_percent": 71}, {"shell": "d", "lies": "in the conduction band", "spin": "minority", "mean_eV": 4.64, "range_eV": [4.09, 5.19], "filled_percent": 0, "on_the_dopant_percent": 72}], "energies_looked_at_eV": [-1.2, 4.8], "notes": ["The dopant's effect on the Fermi level's depth is uncertain, as another method's note shows."]}, "TASK, a meta-GGA made for band gaps": {"k_mesh": "6×6×6, shifted off Γ", "spin": "It was started with a moment, and the array's moments are all parallel. An edge's level is the two spins' mean.", "outcome": "States that aren't host-like lie at the Fermi level and pin it, so each dopant gives about 0.74 free electrons to the host's conduction band, or 2.0×10²¹ cm⁻³. That is our estimate of what the band holds once it has one Fermi level with those states, whose own levels are held fixed. The run's coarse k-mesh counts 0.88. It's more sensitive still to the dopant's bonds, which are r²SCAN's in every method. ", "moment_bohr_magnetons": {"in_the_dopant's_sphere": 2.1, "in_its_neighbours'": -0.12}, "undoped_gap_eV": 2.068, "gap_change_eV": 0.011, "conduction_edge": {"shift_eV": -0.028, "weight_kept_percent": 98, "on_the_dopant_percent": 1.7, "minority_spin_over_majority_eV": 0.096}, "valence_edge": {"shift_eV": -0.038, "weight_kept_percent": 74, "on_the_dopant_percent": 0.2, "split_in_the_majority_spin_between": [{"shift_eV": -0.041, "weight_percent": 74}, {"shift_eV": 3.958, "weight_percent": 10}], "minority_spin_over_majority_eV": 0.006}, "free_electrons": {"with_the_dopant": {"fermi_level_above_the_conduction_edge_eV": 1.474, "fermi_level_above_the_valence_edge_eV": 3.553, "absorption_edge's_rise_eV": 1.666}, "undoped_with_rigid_bands": {"fermi_level_above_the_conduction_edge_eV": 1.475, "absorption_edge's_rise_eV": 1.667, "optical_mass_in_electron_masses": 0.519, "optical_mass_by_axis": {"across c": 0.526, "along c": 0.504}, "unscreened_plasma_energy_eV": 2.28, "states_at_the_fermi_level_per_eV_cm3": 2.7e+21}}, "scattering_potential_for_electrons_eV_ang3": 36.0, "impurity_bands_in_the_gap": [{"spin": "majority", "mean_eV": 1.9, "range_eV": [1.89, 1.94], "filled_percent": 100, "on_the_dopant_percent": 84, "on_its_neighbours_percent": 10, "can_hold_electrons": 1}], "dopant's_own_levels": [{"shell": "d", "lies": "in the gap", "spin": "majority", "mean_eV": 1.95, "range_eV": [1.89, 2.04], "filled_percent": 100, "on_the_dopant_percent": 83}, {"shell": "d", "lies": "in the conduction band", "spin": "majority", "mean_eV": 3.72, "range_eV": [3.27, 3.95], "filled_percent": 13, "on_the_dopant_percent": 74}, {"shell": "d", "lies": "in the conduction band", "spin": "majority", "mean_eV": 4.09, "range_eV": [3.93, 4.39], "filled_percent": 0, "on_the_dopant_percent": 71}], "energies_looked_at_eV": [-1.2, 5.6], "notes": ["We couldn't follow the unfolded band at the sampled k-points, where the dopant mixes strongly with it or another band crosses it, so it's given no mass, and its Fermi level takes the host's band as rigid beyond the edge.", "The dopant's effect on the Fermi level's depth is uncertain, as another method's note shows."]}, "LAK, a meta-GGA made for gaps and bonding": {"k_mesh": "6×6×6, shifted off Γ", "spin": "It was started with a moment, and the array's moments are all parallel. An edge's level is the two spins' mean.", "outcome": "Each dopant gives 1 free electron to the host's conduction band, or 2.6×10²¹ cm⁻³.", "moment_bohr_magnetons": {"cell": 2.05, "in_the_dopant's_sphere": 1.86, "in_its_neighbours'": 0.03}, "undoped_gap_eV": 1.464, "gap_change_eV": 0.046, "conduction_edge": {"shift_eV": 0.016, "weight_kept_percent": 98, "on_the_dopant_percent": 2.1, "minority_spin_over_majority_eV": 0.034}, "valence_edge": {"shift_eV": -0.03, "weight_kept_percent": 73, "on_the_dopant_percent": 0.2, "split_in_the_majority_spin_between": [{"shift_eV": -0.619, "weight_percent": 8}, {"shift_eV": -0.032, "weight_percent": 72}, {"shift_eV": 3.812, "weight_percent": 9}], "minority_spin_over_majority_eV": 0.004}, "free_electrons": {"with_the_dopant": {"fermi_level_above_the_conduction_edge_eV": 1.606, "fermi_level_above_the_valence_edge_eV": 3.117, "absorption_edge's_rise_eV": 1.865, "optical_mass_in_electron_masses": 0.659, "unscreened_plasma_energy_eV": 2.35}, "undoped_in_a_uniform_background": {"gap_change_eV": -0.026, "fermi_level_above_the_conduction_edge_eV": 1.746, "absorption_edge's_rise_eV": 1.945, "optical_mass_in_electron_masses": 0.578, "unscreened_plasma_energy_eV": 2.51}, "undoped_with_rigid_bands": {"fermi_level_above_the_conduction_edge_eV": 1.737, "absorption_edge's_rise_eV": 1.962, "optical_mass_in_electron_masses": 0.579, "optical_mass_by_axis": {"across c": 0.585, "along c": 0.567}, "unscreened_plasma_energy_eV": 2.51, "states_at_the_fermi_level_per_eV_cm3": 3.3e+21}}, "band_at_the_fermi_surface": {"slope_over_the_undoped_band's": 0.88, "with_only_the_seven_nearest_put_down_to_the_array": 0.88, "with_the_array's_own_slowing": 0.88, "weight_kept_percent": 81, "on_the_dopant_percent": 15.0, "mostly_in_its_shell": "d", "on_the_replaced_atom_when_undoped_percent": 2.7}, "scattering_potential_for_electrons_eV_ang3": 21.0, "impurity_bands_in_the_gap": [{"spin": "majority", "mean_eV": 1.26, "range_eV": [1.2, 1.35], "filled_percent": 100, "on_the_dopant_percent": 80, "on_its_neighbours_percent": 12, "can_hold_electrons": 2}], "dopant's_own_levels": [{"shell": "d", "lies": "in the gap", "spin": "majority", "mean_eV": 1.26, "range_eV": [1.2, 1.35], "filled_percent": 100, "on_the_dopant_percent": 80}, {"shell": "d", "lies": "in the conduction band", "spin": "majority", "mean_eV": 3.54, "range_eV": [3.17, 3.82], "filled_percent": 0, "on_the_dopant_percent": 68}, {"shell": "d", "lies": "in the conduction band", "spin": "majority", "mean_eV": 3.86, "range_eV": [3.72, 4.21], "filled_percent": 0, "on_the_dopant_percent": 71}, {"shell": "d", "lies": "in the conduction band", "spin": "minority", "mean_eV": 4.33, "range_eV": [4.07, 4.47], "filled_percent": 0, "on_the_dopant_percent": 56}, {"shell": "d", "lies": "in the conduction band", "spin": "minority", "mean_eV": 4.81, "range_eV": [4.32, 5.32], "filled_percent": 0, "on_the_dopant_percent": 73}], "energies_looked_at_eV": [-1.2, 5.0], "notes": ["The dopant's effect on the Fermi level's depth is uncertain. Against the uniform background it's -0.14 eV by the sampled k-points, but -0.11 eV by the two cells' own k-meshes, of a depth of 1.61 eV.", "The mass with the dopant is rough, and may change much with the cell, since the band keeps only 68% of its weight at the sampled k-points."]}}, "run_times": ["PBEsol relaxation of a doped cell in VASP, 7 runs (72 atoms): 514 to 1,598 s each on 16 vCPUs (AMD EPYC).", "r²SCAN relaxation of a doped cell in VASP, 4 runs (32 to 72 atoms): 1,726 to 5,209 s each on 32 vCPUs (AMD EPYC, Intel Xeon).", "PBEsol relaxation of a doped cell in VASP, 7 runs (32 atoms): 168 to 386 s each on 8 vCPUs (AMD EPYC).", "r²SCAN relaxation of a doped cell in VASP, 3 runs (32 atoms): 788 to 1,592 s each on 16 vCPUs (AMD EPYC, Intel Xeon).", "r²SCAN stress of the doped cell in VASP (32 atoms): 1,285 s on 32 vCPUs (AMD EPYC).", "r²SCAN stress of the undoped cell in VASP (32 atoms): 1,227 s on 16 vCPUs (AMD EPYC).", "r²SCAN bands of the doped cell in VASP (32 atoms): 692 s on 32 vCPUs (AMD EPYC).", "r²SCAN bands of the undoped cell in VASP (32 atoms): 494 s on 16 vCPUs (AMD EPYC).", "r²SCAN bands of the undoped cell with carriers in a uniform background in VASP (32 atoms): 445 s on 16 vCPUs (AMD EPYC).", "TASK bands of the doped cell in VASP (32 atoms): 865 s on 32 vCPUs (Intel Xeon).", "TASK bands of the undoped cell in VASP (32 atoms): 482 s on 16 vCPUs (AMD EPYC).", "TASK bands of the undoped cell with carriers in a uniform background in VASP (32 atoms): 405 s on 16 vCPUs (Intel Xeon).", "LAK bands of the doped cell in VASP (32 atoms): 852 s on 32 vCPUs (AMD EPYC).", "LAK bands of the undoped cell in VASP (32 atoms): 256 s on 16 vCPUs (AMD EPYC).", "LAK bands of the undoped cell with carriers in a uniform background in VASP (32 atoms): 278 s on 16 vCPUs (AMD EPYC).", "HSE06 bands of the doped cell in VASP (32 atoms): 7,591 s on 32 vCPUs (AMD EPYC).", "HSE06 bands of the undoped cell in VASP (32 atoms): 2,194 s on 32 vCPUs (Intel Xeon).", "HSE06 bands of the undoped cell with carriers in a uniform background in VASP (32 atoms): 1,983 s on 32 vCPUs (AMD EPYC)."]}